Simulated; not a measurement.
{"formula": "TiSnO4", "space_group": "Cmmm", "property": "point defect", "of": {"defect": "Sn vacancy"}, "method": {"name": "HSE06 supercell at one k-point, with the atoms held where r²SCAN left them after a search in PBEsol, and corrected for its size", "program": "VASP 6.6.1, with our DFT code for the band gap and the permittivities, and pydefect 0.10.1 for the correction", "known_error": "This sort of defect wasn't checked systematically, but donors' levels deeper than 0.1 eV were 0.3 eV from measured ones on average, and anion vacancies' 0.5 eV."}, "notes": ["Charges from +2 to −4 were calculated, in a supercell of 78 atoms whose images lie 9.9 Å apart. There, at one mean-value k-point, away from Γ, VASP relaxed 40 defect structures with PBEsol, and then, with r²SCAN, the best at each charge that the defect held. A relaxation stops, often at its first step in the second functional, once it is predicted to gain under 4 meV more in the first or 8 meV in the second, and that gain is counted. One that runs out of steps may have up to 50 meV left. The size correction (after Kumagai and Oba) uses a static permittivity taken as 19 to over 200 by axis. In our DFT code's perturbation theory with r²SCAN a polar vibration is imaginary, at 105i cm⁻¹, so the crystal has no static permittivity of its own, and that vibration is taken as real and very soft.", "VASP then ran HSE06 on seven of the defect's structures and on the perfect cell, with the atoms held. Those are the states that were stable in r²SCAN or might become so, and the hybrid hasn't tested any other charge. The valence-band top is the perfect cell's highest level, moved by r²SCAN's step from its k-point to the true top, and the gap of 3.4 eV is HSE06's by our DFT code. These values leave out spin–orbit coupling, which hardly changes the ground state's gap.", "At a charge of −2 or above, the vacancy's holes can bond the anions around it in many ways. So further starting structures brought those anions together, or moved one towards the empty site. The most promising new structures, if any, were also relaxed in r²SCAN, and count where it finds them clearly lower. A still lower one isn't ruled out.", "Only the nearest neighbours are listed, so longer bonds may be left out.", "In such a compound of Ti, HSE06's gap may be too wide as well as too narrow, and the levels' depths err with it.", "The remaining notes are on the crystal's structure and ground state.", "The gap in r²SCAN is typically 20 to 30% too narrow, by our tests."], "caution": "Some of these results are doubtful; see the notes after them.", "values": {"host_band_gap_eV": 3.4, "stable_charges": null, "transition_levels": [{"charges": "+2/+1", "above_valence_band_eV": null, "below_conduction_band_eV": null}, {"charges": "+1/-1", "above_valence_band_eV": 1.17, "below_conduction_band_eV": 2.23}, {"charges": "-1/-4", "above_valence_band_eV": null, "below_conduction_band_eV": null}]}, "structure": {"cell": {"a": 6.619, "b": 6.643, "c": 3.071}, "sites": [["Ti", "2a", 0, 0, 0], ["Sn", "2c", 0.5, 0, 0.5], ["O", "4g", 0.2969, 0, 0], ["O", "4j", 0, 0.1871, 0.5]], "relaxed_in": "r²SCAN", "starting_structure": "a calculated one from the Materials Project"}, "ground_state": {"method": "r²SCAN", "program": "our DFT code", "energy_above_hull_meV_per_atom": 25, "magnetic_order": "none"}, "notes_on_the_results": {"notes": ["By its imaginary polar vibration the perfect crystal would distort at 0 K, and these numbers are for the undistorted form.", "The study in r²SCAN has these doubts. The closed shell at a charge of −2 came out unstable beside a stable open one, from whose structure it wasn't started. So a lower form or spin of it may have been missed, and its energy and levels aren't settled. The hybrid ran only on its structures, so a level beside a charge of −2 isn't settled here either.", "A hybrid can put a charge's structures and spins in another order than r²SCAN does, and tends to favour bonds between anions. So any other one that r²SCAN had relaxed was to be repeated too, if by r²SCAN's differences of energy it would come within 0.2 eV of being stable in HSE06, or within 0.8 eV where it has more such bonds than r²SCAN's choice. That added two runs, at a charge of +2 and 0. For the charge of +2, a state with one more such bond lies 0.10 eV below the first one that HSE06 ran, and takes its place. r²SCAN had put it 0.06 eV above its own choice.", "As the Fermi level rises through the gap, the defect's charge seems to go from +2 to +1, then −1, then −4. (+1/−1) lies 1.17 eV above the valence-band top and 2.23 eV below the conduction-band bottom. It takes more than one electron at once, but there the charge 0 lies 0.09 eV higher, so near that a negative U isn't shown. (−1/−4) isn't settled, and came out 1.25 eV above the valence-band top and 2.16 eV below the conduction-band bottom. It takes more than one electron at once (negative U), and there the charge −2 lies 0.53 eV higher and −3 lies 0.67 eV higher.", "At a charge of −4, its 6 nearest O (at first 2.04 to 2.08 Å away) move about 0.1 Å outwards. At a charge of −1, with one unpaired electron and 89% of the atoms' spin on two O, one O atom nearby moves 1.2 Å, and then has 1 O at 1.35 Å. At a charge of +1, with one unpaired electron and 92% of the atoms' spin on three O, one O atom nearby moves 1.8 Å, into the empty site, and then has 2 O at 1.37 Å. At a charge of +2, one O atom nearby moves 1.4 Å, and then has 2 O at 1.42 to 1.45 Å, while 2 other O atoms move 0.7 to 1.0 Å towards the site, and 4 atoms have between them formed 3 O–O bonds of 1.42 to 1.49 Å.", "At a charge of −1, HSE06 leaves a force of 2.1 eV/Å, net of any in the perfect cell, on an atom, so that state might gain up to some tenths of an eV by relaxing.", "At one or more charges, the potentials at the distant atoms, on which the correction for the supercell's size is aligned, disagree among themselves. So that correction is unusually uncertain there, and the values that it's likeliest to spoil aren't given."]}, "run_times": {"this_property": ["Our DFT code, r²SCAN single point (6 atoms, 128 k-points): 4 s on 4 vCPUs (Intel Xeon 6975P-C).", "Our DFT code, HSE06 single point (6 atoms, 128 k-points): 7 s on 16 vCPUs (Intel Xeon).", "Our DFT code, r²SCAN single point with band energies (6 atoms, 250 k-points, bands at 4 k-points): 3 s on 4 vCPUs (AMD EPYC 9R45).", "Our DFT code, r²SCAN DFPT Γ-point phonons, permittivity and Born charges with their ground state (6 atoms, 192 k-points, further k-points of its own for the field's response): 20 s on 4 vCPUs (Intel Xeon 6975P-C).", "pydefect, finite-size charge corrections, 45 runs: 2 to 8 s each on 4 vCPUs, summing to 2.0 min.", "Its runs, timed or not, include those on the perfect crystal, and the semilocal search for the defect's structures."]}}